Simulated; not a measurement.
{"formula": "Ti3RuPd2", "space_group": "P4/mmm", "property": "magnetic ground state among collinear orders", "method": {"name": "r²SCAN", "program": "dft", "known_error": "On metals with no moment on V to Ni or in an f shell in our tests, it told rightly whether a magnet has a net moment or is an antiferromagnet in 4 of 7, gave moments to 7 of 18 that have no magnetic order, and made weak magnets' moments several times too large. Its competing phases and elements may have used any of our builds. Put on one zero, their energies agreed within 0.13 meV per atom in nine of ten, but about one magnetic run in fifty ended in another state."}, "notes": ["The moments are spins alone, and a site's is that within a sphere whose radius is about 0.4 of its atom's shortest bond.", "A label such as Ti1 counts that element's sites, in the structure's order.", "r²SCAN can give a metal moments that are too large, or that the real one lacks, and can choose the wrong order."], "caution": "Some of these results are doubtful; see the notes after them.", "values": {"magnetic_order": "antiferromagnetic", "kind_of_order_is_decided_in_this_method": true, "net_moment_μB_per_formula_unit": 0.0, "site_moments_μB": {"Ti1": [0.75, -0.75]}, "list_of_orders": [{"order": "the ground state's order (spins opposed in none of the Ti1–Ti1 pairs at 3.02 Å and all at 10.09 Å)", "energy_meV_per_magnetic_atom": -4.4}, {"order": "spins opposed in none of the Ti1–Ti1 pairs at 3.02 Å and half at 10.09 Å", "energy_meV_per_magnetic_atom": -2.4}, {"order": "parallel spins", "energy_meV_per_magnetic_atom": 0}, {"order": "spins opposed in 1/4 of the Ti1–Ti1 pairs at 3.02 Å and none at 10.09 Å", "energy_meV_per_magnetic_atom": 10.4}]}, "structure": {"cell": {"a": 3.02, "c": 10.085}, "sites": [["Ti", "1a", 0, 0, 0], ["Ti", "2g", 0, 0, 0.3473], ["Ru", "1d", 0.5, 0.5, 0.5], ["Pd", "2h", 0.5, 0.5, 0.1844]], "relaxed_in": "r²SCAN", "starting_structure": "a calculated one from the Alexandria database"}, "ground_state": {"method": "r²SCAN", "program": "dft", "energy_above_hull_meV_per_atom": 38}, "notes_on_the_results": {"notes": ["By their coarse meshes of k-points, the list's energies can be several meV off.", "Spins are parallel out to 9.55 Å, and opposed in all of the Ti1–Ti1 pairs at 10.09 Å and in all at 10.53 Å. The spins form alternating (001) layers, 10.1 Å apart.", "This is the lowest state found from ten collinear starts. The list's distances and energies, per magnetic atom, are from rougher runs with fewer k-points, on the structure relaxed from parallel spins. With the full k-points, and relaxed only where that promised a gain, this state lies 4.5 meV per magnetic atom below parallel spins. Relaxing this order promised next to no gain, so its structure is the one to which the parallel start relaxed. The list leaves out further states, from +26 up. The atoms that count as magnetic here are 1/3 of the Ti."]}}